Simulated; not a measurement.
{"formula": "Mg2Rh5SnSi2", "space_group": "P4/mbm", "property": "orbital make-up of the electronic states", "method": {"name": "r²SCAN, with Löwdin's projections of the states", "program": "our DFT code", "known_error": "In our tests on 61 crystals, our DFT code and VASP agreed within 0.05 eV on a centre and 1 point on a share nine times in ten, but another choice of orbitals often changes a share by 10 to 60% of itself, and typically moves a centre by 0.1 eV, or by 0.3 for an early metal's d and 0.7 for a metal's p."}, "notes": ["Our DFT code projects the states on free atoms' orbitals, made orthogonal by Löwdin's method, and our own script averages over energy, so counts and shares are approximate.", "A shell's centre is the mean energy of the middle 80% of its filled states, over all its element's atoms, and its marks are the means around their 10% and 90% points. Its count includes its share of the bonds, so a formally empty shell has one too.", "Energies are from the Fermi level, and states are counted down to −12 eV, or −17 for Sn 5s, Sn 5p and Si 3p. A shell may have gaps between its marks, so its centre is a mean and needn't be a level. Weight in a distant band can pull a mark far out, and the centre too.", "Densities of states are of both spins, and are converged to about 5%, except beside narrow peaks and in dips. Those at the Fermi level are averaged over about 0.1 eV, so beside a steep edge they take in its tail.", "The rest of the states lies in shells that aren't named, such as most elements' outer s, or in no orbital, as between the atoms. Most metals' empty p shells aren't projected on, so their neighbours' counts and shares take in part of that weight.", "These states are calculated without spin–orbit coupling, which would split Sn 5p."], "values": {"filled_shells": {"Rh 4d": {"electrons_per_atom": 8.6, "centre_eV": -2.89, "lower_mark_eV": -5.3, "upper_mark_eV": -1.2}, "Sn 5s": {"electrons_per_atom": 1.3, "centre_eV": -8.46, "lower_mark_eV": -10.1, "upper_mark_eV": -4.4}, "Sn 5p": {"electrons_per_atom": 2.7, "centre_eV": -3.91, "lower_mark_eV": -6.6, "upper_mark_eV": -1.0}, "Si 3p": {"electrons_per_atom": 2.8, "centre_eV": -4.74, "lower_mark_eV": -6.5, "upper_mark_eV": -1.5}}, "states_at_the_fermi_level_per_eV_per_atom": 0.24, "mean_states_per_eV_per_atom_in_ranges_from_the_fermi_level": {"−1.5 to 0 eV": 0.55, "−0.3 to 0 eV": 0.24, "0 to 0.3 eV": 0.24, "0 to 1.5 eV": 0.36}, "shares_at_the_fermi_level_percent": {"Rh 4d": 58, "Sn 5p": 11, "Si 3p": 11, "Sn 5s": 1, "the rest": 19}, "states_at_the_fermi_level_per_eV_per_atom_of_its_element": {"Rh 4d": 0.27, "Sn 5s": 0.033, "Sn 5p": 0.25, "Si 3p": 0.13}}, "structure": {"cell": {"a": 9.524, "c": 3.366}, "sites": [["Mg", "4g", 0.1721, 0.6721, 0], ["Rh", "2c", 0, 0.5, 0.5], ["Rh", "8j", 0.0743, 0.211, 0.5], ["Sn", "2a", 0, 0, 0], ["Si", "4g", 0.3737, 0.8737, 0]], "relaxed_in": "r²SCAN", "starting_structure": "a calculated one from the Alexandria database"}, "ground_state": {"method": "r²SCAN", "program": "our DFT code", "energy_above_hull_meV_per_atom": 12, "magnetic_order": "none"}, "notes_on_the_results": {"notes": ["Within 1.5 eV of the Fermi level the density of states, per eV and atom and averaged over about 0.1 eV, is highest (1.10) at −1.25 eV. Within 1.5 eV of the Fermi level it is lowest (0.21) at −0.05 eV."]}, "run_times": {"this_property": ["Our DFT code, r²SCAN single point with density of states (20 atoms, 176 k-points, 980-point k-mesh for the density of states): 25 s on 16 vCPUs (AMD EPYC)."]}}